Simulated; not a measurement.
{"formula": "Mn3Rh", "space_group": "Pm-3m", "property": "magnetocrystalline anisotropy and orbital moments", "method": {"name": "r²SCAN with spin–orbit coupling, in the projected form, by second variation, summed by tetrahedra, without the spins' canting", "program": "dft", "known_error": "On 20 ferromagnetic metals in our tests, given their measured structures and orders, it had the measured easy direction for 16 and the anisotropy constant within a factor of two for 10, but another order can reverse its sign. r²SCAN has no unique form for spins that can tilt. On 60 random magnets with small cells, in the DFT code but with smearing, older PAW data and coarser k-meshes, the spin–orbit part in its multicollinear form, which we trust less, differed from the projected form's by a median of 21%, and had the other sign for 6."}, "notes": ["The anisotropy field is 2K/M, the magnetic hardness is √(K/μ₀M²), and the bound on the energy product is for a coercivity as large as that field.", "The anisotropy is for 0 K, and includes the dipolar energy. We haven't tested the orbital moments against measurements.", "The remaining notes are on the crystal's structure and ground state.", "r²SCAN can give a metal moments that are too large, or that the real one lacks, and can choose the wrong order.", "r²SCAN's large moments on Mn made several metals' volumes over 5% too large in our tests."], "caution": "The crystal's structure or ground state is in some doubt; see the notes after the results.", "values": {"anisotropy_constant_MJ_per_m3": 1.57, "anisotropy_energy_meV_per_magnetic_atom": 0.18, "easy_axis": "c", "direction_is_clear_of_the_k_point_error": true, "anisotropy_field_T": 4.9, "magnetic_hardness_parameter": 1.75, "bound_on_the_energy_product_kJ_per_m3": 128, "spin_magnetisation_T": 0.8, "orbital_moments_μB": {"spins along c": {"Mn": 0.013, "Rh": 0.021}, "spins along a": {"Mn": 0.013, "Rh": 0.01}}}, "structure": {"cell": {"a": 3.83}, "sites": [["Mn", "3c", 0, 0.5, 0.5], ["Rh", "1a", 0, 0, 0]], "relaxed_in": "r²SCAN", "starting_structure": "a measured one from the Crystallography Open Database"}, "ground_state": {"method": "r²SCAN", "program": "dft", "energy_above_hull_meV_per_atom": 0, "magnetic_order": "ferrimagnetic"}, "notes_on_the_results": {"notes": ["In the calculated order, spins are opposed in 2/3 of the Mn–Mn pairs at 2.71 Å and in none at 3.83 Å. The real crystal's pattern can be another.", "Spin–orbit coupling is added to the collinear state by second variation. In r²SCAN the spin moments within atomic spheres are Mn 3.75 and −3.86; Rh 0.23 μB.", "The easy axis is c. Spins at right angles to it, along a, cost 0.184 meV per magnetic atom more, so K = 1.57 MJ/m³, to within about 0.05 from the k-points and how they are summed. The order has less symmetry than the crystal, and these directions are for one of its domains.", "In meV per magnetic atom, the energy along a less that along c is made of +0.286 from spin–orbit coupling in second variation with smearing, +0.001 from removing the smearing and −0.103 from the dipolar fields between the atoms (without a sample's shape). Half the change in each element's spin–orbit energy is Mn +0.037, Rh +0.245. That splits what two elements cause together equally between them, and would add up to the first part if second order were exact.", "Orbital moments are means over a site's atoms, projected on orthogonalised (Löwdin) atomic orbitals, in second variation, and positive where parallel to the atom's spin.", "The dipolar part is summed over the spin density of the run without spin–orbit coupling. It leaves out each atom's field on itself, taking an atom to be all the points that lie nearest to it. With touching spheres as the atoms, it would be −0.102 meV per magnetic atom, in place of −0.103.", "In its projected form, r²SCAN sees the spin density only along the direction that is being tested, so a tilt of the spins away from that direction has no exchange field. Symmetry lets the spins cant when they lie along some of these directions. The projected form leaves out the energy of that canting, which can exceed the whole anisotropy, and reverse its sign.", "The finest k-mesh has 5,488 points. The directions' energies are summed on it by tetrahedra, which have no smearing but converge more slowly with the k-mesh. The density, the spin and orbital moments and the elements' shares have a Gaussian smearing of 0.1 eV. The PAW data and the cutoff, of 528 eV, are the defaults of the DFT code.", "The remaining notes are on the crystal's structure and ground state.", "A non-collinear magnetic order, of which none was calculated, is likely to be lower.", "In its magnetic order, a distortion strains the crystal by up to 2.4%, which is averaged out in the structure that is given."]}, "run_times": {"this_property": ["r²SCAN single point (4 atoms, 686 k-points, spin-polarised): 7 s on 4 vCPUs (Intel Xeon).", "NumPy and SciPy, dipolar sum over the spin density: 1 s on 4 vCPUs (Intel Xeon).", "r²SCAN single point with force-theorem magnetic anisotropy, continued from the converged state (4 atoms, 686 k-points, 5,488-point k-mesh for the non-self-consistent bands, spin-polarised): 83 s on 4 vCPUs (Intel Xeon).", "Together these used 6.1 vCPU-minutes."]}}